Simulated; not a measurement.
{"formula": "Ba2ScNbS6", "space_group": "R-3m", "property": "relaxed structure and formation energy", "method": {"name": "r²SCAN", "program": "dft", "known_error": "On compounds other than oxides and halides in our tests, it missed measured formation enthalpies by 0.06 eV per atom and volumes by 1.6% on average. Its competing phases and elements may have used any of our builds. Put on one zero, their energies agreed within 0.13 meV per atom in nine of ten, but about one magnetic run in fifty ended in another state."}, "notes": ["A learned potential took the relaxation's first steps, and DFT finished it. No distortion of lower symmetry was looked for, except any that an order of spins or orbitals brings, so the crystal may be unstable against one.", "The hull is built from a list of measured and predicted phases of these elements, in the same method. Most of those were relaxed by a learned potential and then loosely by DFT, which in a few left the potential's cell as it was.", "In our tests the cohesive energies of 22 transition metals missed by 0.4 eV per atom on average, and a compound carries its elements' errors in proportion.", "A label such as Ba1 counts that element's sites, in the structure's order.", "Our list of phases has no other structure of this formula, so none was compared."], "caution": "Some of these results are doubtful; see the notes after them.", "values": {"formation_energy_eV_per_atom": -1.917, "energy_above_hull_meV_per_atom": 45, "cohesive_energy_eV_per_atom": 5.14, "band_gap_eV": 0.19, "gap_is_direct": true, "least_direct_gap_eV": 0.19, "density_g_per_cm3": 4.09, "volume_Å3_per_atom": 24.58, "magnetic_order": "none", "dimensions_of_bonding": 3, "is_polar": false, "nearest_neighbours_Å": {"Nb–S": 2.42, "Sc–S": 2.48, "Ba–S": 3.47}, "neighbours": {"Ba1 and Ba2": "12 S at 3.47 to 3.66 Å", "Sc": "6 S (3 at 2.48 and 3 at 2.57 Å) and 1 Nb at 3.08 Å [ScS₆ octahedron, angles 84 to 92°]", "Nb1": "6 S at 2.42 Å [NbS₆ octahedron]", "Nb2": "6 S at 2.47 Å and 2 Sc at 3.08 Å [NbS₆ octahedron]", "S1 and S2": "1 Nb at 2.42 to 2.47 Å, 1 Sc at 2.48 to 2.57 Å (Nb–S–Sc 75 to 179°) and 4 Ba at 3.47 to 3.66 Å"}, "lowest_mixture_of_other_formulas": [{"formula": "Ba3Nb2S8", "space_group": "R-3m", "share_of_atoms": 0.65, "formation_energy_eV_per_atom": -1.771, "structure_is_from": "our own calculations"}, {"formula": "BaSc2S4", "space_group": "Pnma", "share_of_atoms": 0.35, "formation_energy_eV_per_atom": -2.314, "structure_is_by_analogy": true}], "energy_above_that_mixture_meV_per_atom": 45}, "structure": {"cell": {"a": 6.945, "c": 35.301}, "sites": [["Ba", "6c", 0, 0, 0.1274], ["Ba", "6c", 0, 0, 0.2919], ["Sc", "6c", 0, 0, 0.4129], ["Nb", "3a", 0, 0, 0], ["Nb", "3b", 0, 0, 0.5], ["S", "18h", 0.1633, 0.8367, 0.04], ["S", "18h", 0.1656, 0.8344, 0.4588]], "relaxed_in": "r²SCAN", "before_relaxation": {"source": "a calculated one from the Alexandria database", "space_group": "R-3m", "cell": {"a": 6.973, "c": 35.477}, "sites": [["Ba", "6c", 0, 0, 0.1274], ["Ba", "6c", 0, 0, 0.2926], ["Sc", "6c", 0, 0, 0.4132], ["Nb", "3a", 0, 0, 0], ["Nb", "3b", 0, 0, 0.5], ["S", "18h", 0.1637, 0.8363, 0.04], ["S", "18h", 0.1661, 0.8339, 0.4588]]}}, "notes_on_the_results": {"notes": ["With a gap as narrow as this crystal's, r²SCAN can put the wrong valley lowest, as it does in Ge.", "Through its 12 S, Ba1 shares faces with 7 Ba, 3 Sc and 4 Nb, and corners with 9 Ba and 3 Sc. Through its 12 S, Ba2 shares faces with 7 Ba, 4 Sc and 3 Nb, and corners with 9 Ba and 3 Nb. Through its 6 S, Sc shares faces with 7 Ba and 1 Nb, and corners with 3 Ba and 3 Nb. Through its 6 S, Nb1 shares faces with 8 Ba, and corners with 6 Sc. Through its 6 S, Nb2 shares faces with 6 Ba and 2 Sc, and corners with 6 Ba.", "The formation energy is relative to bcc Ba, hcp Sc (ferromagnetic in r²SCAN, unlike the real metal; the moments lower that metal by about 40 meV per Sc atom), bcc Nb and orthorhombic S₈.", "No moments survive from a start with parallel spins.", "The band gap is direct, at Γ.", "In r²SCAN, a gap as narrow as this crystal's is often half the real one, or less."]}, "run_times": {"relaxation_and_ground_state": ["The learned potential PET-MAD, first guess at the structure, which DFT may not use (20 atoms): 14 s on 4 vCPUs (AMD EPYC).", "r²SCAN single point, 4 runs (20 atoms): from 13 s (36 k-points, light settings) to 19 s (108 k-points) on 4 vCPUs (AMD EPYC), summing to 64 s.", "r²SCAN single point (20 atoms, 128 k-points): 10 s on 16 vCPUs (AMD EPYC).", "r²SCAN relaxation (20 atoms, 49 k-points, 5 steps): 9 s on 16 vCPUs (AMD EPYC).", "r²SCAN single point with band energies (20 atoms, 49 k-points, bands at 35 k-points): 9 s on 16 vCPUs (AMD EPYC).", "r²SCAN single point with band energies (20 atoms, 49 k-points, bands at 3 k-points): 14 s on 4 vCPUs (AMD EPYC).", "Together these used 14 vCPU-minutes."]}}